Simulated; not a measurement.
{"material": "amorphous SiO₂/largely crystalline HfO₂ with an oxide layer of 50% Al and 50% In", "family": "dipole layers between amorphous silica and largely crystalline hafnia", "design": {"dopant": "Al", "codopant": "In", "share": 50}, "added_cations_1e14_per_cm2": {"Al": 3.63, "In": 3.63}, "method": "Learned potentials made this structure. NEP89 quenched the two films, and PET-MAD relaxed them, and then, with every mass set to 25 u, melted the middle of the stack at 5000 K, held it at 3200 K for 4.5 ps, cooled it to 1400 K in 9 ps and then to 100 K, and relaxed it. r²SCAN at 500 eV (PAW, Γ point, dipole correction) then relaxed it for up to 12 steps, towards 0.12 eV/Å. Atoms tagged 0 stayed where the potentials put them, and those tagged 2 moved as one body. The undoped stacks' and crystalline oxides' values were calculated beforehand in the DFT code, with the same PAW files. A threshold shift is the vacuum step of a blank, which is the same stack with a layer of HfO₂, less this stack's.", "check_against_measurements": "This method missed its check: for six elements, differences between mean shifts were 0.32 V off, where 0.25 was allowed and predicting no change gives 0.44. That supports a large change's direction, and not its size. The other quantities are unchecked. Measured with Al alone, in other stacks: +40 mV for each 10¹⁴/cm² (Suarez-Segovia et al., IEEE Electron Device Letters), and +0.12 V for 0.56 nm of its oxide (Zheng et al., IEEE Transactions on Electron Devices, 2022). No measured shift was compared for In.", "limits": "There is no silicon channel, gate metal or fixed charge, and the layer was put at the interface by hand. The potentials have no explicit long-range electrostatics. PET-MAD's energies favour large dipoles more than r²SCAN's do, so it probably exaggerates differences between layers. The slab's free faces can set its gap. The melt's height is fixed by an assumed volume for each oxide, which the added thickness mostly repeats.", "note": "This is one small glass. Its step scatters from glass to glass by 0.6 to 1.2 V, depending on the layer, so only the mean of many is a prediction. A state's shares are as the DFT code divides it among the atoms, and another division would give other shares.", "zero_of_the_shifts": "The blank only adds HfO₂ to HfO₂, which should shift nothing, yet its vacuum step lies 0.26 ± 0.05 V from that of the stack with no layer, for an unknown cause. So the zero of these shifts is unsure by about that much, and those from the blank were mostly more negative than the measured ones.", "threshold_shift_of_all_cells_V": {"mean": 0.037, "standard_error": 0.075, "cells": 128, "mean_from_the_stack_with_no_layer": 0.302}, "r2SCAN": {"vacuum_step_hafnia_less_silica_eV": 0.28, "slab_gap_eV": 2.164, "highest_filled_state_shares": {"O": 0.96, "Si": 0.0, "Hf": 0.04, "Al": 0.0, "In": 0.0}, "lowest_empty_state_shares": {"O": 0.53, "Si": 0.03, "Hf": 0.05, "Al": 0.02, "In": 0.38}, "threshold_shift_V": -1.164, "largest_force_left_eV_per_angstrom": 0.116, "dopants": {"Al": {"effective_coordination_number": 4.43, "oxygen_bond_angstrom": 1.831, "share_of_its_oxygens_on_Si": 0.41, "share_of_its_oxygens_on_Hf": 0.59}, "In": {"effective_coordination_number": 4.42, "oxygen_bond_angstrom": 2.122, "share_of_its_oxygens_on_Si": 0.38, "share_of_its_oxygens_on_Hf": 0.75}}, "Si_O_Si_bridges": 40, "oxygens_on_one_Si": 16, "O_O_bonds": 0}, "structure_from_the_learned_potentials": {"cell_angstrom": [10.5, 10.5, 29.0], "elements": "O Si O O O O Si O O O Si O O Si O O Si Si Si O O Si O O O Si Si O Si O O O Si O O Si Si O O Si O Si O Si O O O O Si Si O O Si O O Si O O Si O O O O O O O Si O O O Si O O O Hf O O O O O Hf O O Hf O O Hf O O O Hf O O O Hf O O O Hf O Hf O O O O O O O O O O O Hf O O Hf Hf Hf O O Hf O O Hf Hf Hf Hf Hf Hf Hf O O O Hf Hf Hf O O O O O O Hf O O O Al O In Al O In Al O In O O In O Al O O O O", "tags": "01001000101100110111010010110011010010011000100000010010000101110110111111221222111211221221211221211122211212222211212222212122211111112111121211111111111111111111", "positions_angstrom": [[7.891, 5.193, 6.596], [9.186, 1.749, 10.887], [6.822, 0.282, 8.326], [1.609, 0.13, 8.276], [4.875, 4.852, 14.701], [0.536, 1.276, 6.155], [8.693, 3.921, 7.26], [8.406, 7.182, 8.297], [1.452, 4.309, 12.13], [0.491, 7.145, 8.189], [8.738, 4.524, 10.387], [7.812, 1.905, 10.071], [2.058, 3.404, 5.646], [9.74, 7.282, 9.236], [9.667, 5.944, 10.412], [7.063, 9.365, 10.42], [4.563, 2.6, 8.534], [7.685, 2.62, 17.063], [4.957, 5.819, 13.404], [7.188, 4.531, 10.86], [5.439, 8.671, 8.029], [0.765, 8.753, 11.329], [3.94, 5.146, 5.507], [1.858, 6.798, 5.916], [2.736, 5.032, 10.03], [4.308, 0.776, 6.206], [5.578, 4.496, 10.614], [1.195, 7.31, 11.848], [6.03, 9.64, 9.179], [7.02, 7.79, 6.123], [5.275, 5.576, 9.482], [8.533, 4.019, 17.406], [7.302, 1.797, 8.592], [10.041, 8.538, 10.206], [4.41, 7.724, 5.761], [0.564, 7.515, 6.593], [7.535, 9.883, 11.929], [9.622, 7.086, 5.965], [4.414, 2.258, 5.457], [0.241, 0.189, 13.851], [0.295, 1.752, 13.569], [1.221, 1.483, 9.078], [6.127, 2.892, 8.632], [3.434, 6.524, 6.243], [4.513, 3.158, 10.222], [3.928, 3.719, 7.58], [5.436, 10.142, 5.848], [4.317, 1.161, 7.797], [8.194, 6.815, 6.717], [3.628, 3.622, 5.991], [8.135, 2.38, 7.308], [3.028, 0.525, 19.871], [0.884, 2.815, 6.575], [3.536, 6.479, 7.853], [10.265, 1.253, 9.787], [1.424, 10.497, 6.654], [8.848, 4.271, 8.821], [2.868, 0.084, 5.918], [5.616, 8.594, 6.412], [9.472, 3.341, 11.254], [0.703, 9.109, 6.336], [9.818, 7.541, 15.494], [4.932, 4.94, 12.044], [8.652, 0.623, 11.933], [10.112, 3.799, 6.487], [2.221, 1.961, 10.247], [3.718, 6.125, 9.41], [1.507, 2.741, 8.091], [3.791, 7.503, 10.281], [8.22, 8.627, 12.634], [3.592, 9.011, 10.77], [2.044, 9.438, 10.584], [1.532, 0.194, 17.351], [2.828, 2.265, 15.526], [10.146, 0.434, 22.013], [8.399, 9.818, 21.727], [10.165, 0.298, 19.806], [6.647, 9.496, 23.538], [8.397, 7.094, 21.534], [8.394, 1.845, 21.527], [8.426, 7.205, 14.0], [9.586, 5.947, 13.094], [8.127, 1.491, 16.037], [4.896, 8.349, 23.116], [9.267, 9.679, 17.398], [1.505, 10.245, 14.858], [1.395, 8.35, 23.119], [1.395, 4.572, 21.729], [4.87, 3.254, 18.908], [4.895, 9.819, 21.724], [8.395, 3.096, 23.113], [4.602, 7.734, 15.839], [8.396, 4.57, 21.727], [4.163, 10.336, 14.796], [3.952, 2.993, 17.137], [3.147, 1.803, 23.483], [3.15, 7.054, 23.491], [0.965, 5.48, 17.522], [6.646, 5.683, 22.018], [3.077, 5.43, 19.864], [1.316, 1.292, 19.115], [3.345, 2.569, 12.604], [4.894, 4.571, 21.728], [6.642, 7.055, 23.486], [6.645, 1.804, 23.481], [9.97, 5.343, 19.867], [4.608, 8.841, 18.55], [4.892, 7.096, 21.531], [6.866, 10.058, 17.549], [4.894, 1.845, 21.527], [10.142, 1.802, 23.486], [1.395, 9.82, 21.726], [3.145, 0.434, 22.012], [1.392, 7.098, 21.537], [6.587, 0.143, 19.968], [8.33, 0.101, 19.03], [8.397, 8.348, 23.117], [0.426, 9.127, 16.274], [3.144, 9.496, 23.539], [1.392, 1.847, 21.529], [4.894, 3.096, 23.113], [10.147, 9.495, 23.542], [10.143, 7.053, 23.495], [4.792, 0.186, 19.048], [10.145, 5.686, 22.021], [1.291, 4.612, 19.206], [1.394, 3.098, 23.115], [6.648, 0.432, 22.011], [3.144, 5.686, 22.02], [8.628, 3.882, 19.638], [3.941, 9.246, 12.357], [4.157, 0.938, 17.288], [6.181, 6.402, 17.82], [5.102, 8.656, 14.078], [5.899, 8.271, 17.215], [4.963, 5.138, 19.204], [6.645, 4.244, 23.541], [6.852, 4.947, 19.899], [2.269, 2.953, 18.304], [3.717, 6.854, 13.713], [0.367, 9.758, 12.526], [10.145, 4.243, 23.543], [2.919, 6.267, 15.718], [3.144, 4.244, 23.543], [6.239, 6.863, 13.485], [1.456, 5.033, 14.965], [8.074, 10.202, 16.018], [6.168, 3.118, 16.641], [10.044, 5.462, 16.072], [2.85, 0.512, 15.959], [6.962, 8.846, 15.305], [1.747, 3.183, 13.924], [0.466, 5.771, 12.049], [1.909, 7.799, 16.324], [4.291, 0.827, 12.894], [8.076, 5.604, 15.284], [4.635, 10.021, 9.992], [6.335, 5.132, 16.16], [9.552, 10.095, 14.843], [2.704, 3.49, 11.032], [3.947, 5.102, 17.161], [10.498, 2.937, 19.361], [6.229, 10.315, 12.854], [7.887, 2.028, 18.612]]}, "structure_after_r2SCAN": {"cell_angstrom": [10.5, 10.5, 29.0], "elements": "O Si O O O O Si O O O Si O O Si O O Si Si Si O O Si O O O Si Si O Si O O O Si O O Si Si O O Si O Si O Si O O O O Si Si O O Si O O Si O O Si O O O O O O O Si O O O Si O O O Hf O O O O O Hf O O Hf O O Hf O O O Hf O O O Hf O O O Hf O Hf O O O O O O O O O O O Hf O O Hf Hf Hf O O Hf O O Hf Hf Hf Hf Hf Hf Hf O O O Hf Hf Hf O O O O O O Hf O O O Al O In Al O In Al O In O O In O Al O O O O", "tags": "01001000101100110111010010110011010010011000100000010010000101110110111111221222111211221221211221211122211212222211212222212122211111112111121211111111111111111111", "positions_angstrom": [[7.891, 5.193, 6.596], [9.187, 1.731, 10.873], [6.822, 0.282, 8.326], [1.609, 0.13, 8.276], [4.89, 4.779, 14.609], [0.536, 1.276, 6.155], [8.693, 3.921, 7.26], [8.406, 7.182, 8.297], [1.517, 4.236, 12.093], [0.491, 7.145, 8.189], [8.758, 4.523, 10.39], [7.802, 1.902, 10.073], [2.058, 3.404, 5.646], [9.74, 7.282, 9.236], [9.658, 5.951, 10.393], [7.09, 9.318, 10.376], [4.563, 2.6, 8.534], [7.788, 2.457, 16.829], [5.004, 5.745, 13.316], [7.204, 4.499, 10.856], [5.439, 8.671, 8.029], [0.812, 8.69, 11.262], [3.94, 5.146, 5.507], [1.858, 6.798, 5.916], [2.784, 4.995, 10.004], [4.308, 0.776, 6.206], [5.608, 4.434, 10.56], [1.187, 7.246, 11.822], [6.03, 9.64, 9.179], [7.02, 7.79, 6.123], [5.314, 5.504, 9.414], [8.747, 3.773, 17.182], [7.302, 1.797, 8.592], [10.057, 8.545, 10.175], [4.41, 7.724, 5.761], [0.564, 7.515, 6.593], [7.599, 9.8, 11.886], [9.622, 7.086, 5.965], [4.414, 2.258, 5.457], [0.348, 0.11, 13.765], [0.35, 1.682, 13.53], [1.221, 1.483, 9.078], [6.127, 2.892, 8.632], [3.434, 6.524, 6.243], [4.517, 3.104, 10.198], [3.928, 3.719, 7.58], [5.436, 10.142, 5.848], [4.317, 1.161, 7.797], [8.194, 6.815, 6.717], [3.628, 3.622, 5.991], [8.135, 2.38, 7.308], [3.182, 0.097, 19.727], [0.884, 2.815, 6.575], [3.536, 6.479, 7.853], [10.251, 1.259, 9.746], [1.424, 10.497, 6.654], [8.848, 4.271, 8.821], [2.868, 0.084, 5.918], [5.616, 8.594, 6.412], [9.483, 3.32, 11.24], [0.703, 9.109, 6.336], [9.949, 7.4, 15.398], [4.918, 4.857, 11.97], [8.683, 0.569, 11.89], [10.112, 3.799, 6.487], [2.221, 1.935, 10.246], [3.769, 6.086, 9.392], [1.507, 2.741, 8.091], [3.92, 7.442, 10.284], [8.305, 8.525, 12.535], [3.64, 8.949, 10.75], [2.096, 9.304, 10.474], [1.717, -0.055, 17.234], [2.923, 2.101, 15.426], [10.309, -0.27, 21.843], [8.562, 9.114, 21.556], [10.35, -0.186, 19.648], [6.81, 8.792, 23.368], [8.56, 6.391, 21.364], [8.557, 1.141, 21.357], [8.472, 7.134, 13.968], [9.624, 5.795, 13.098], [8.206, 1.33, 15.8], [5.058, 7.645, 22.945], [9.447, 9.574, 17.224], [1.629, 10.14, 14.728], [1.558, 7.646, 22.949], [1.558, 3.868, 21.559], [5.016, 2.951, 18.784], [5.058, 9.115, 21.554], [8.558, 2.392, 22.943], [4.782, 7.54, 15.771], [8.559, 3.866, 21.557], [4.276, 10.189, 14.753], [4.065, 2.802, 17.028], [3.31, 1.099, 23.312], [3.313, 6.351, 23.321], [1.118, 5.168, 17.357], [6.809, 4.98, 21.848], [3.204, 4.966, 19.721], [1.455, 0.921, 19.079], [3.427, 2.474, 12.561], [5.056, 3.867, 21.557], [6.805, 6.352, 23.316], [6.808, 1.1, 23.31], [10.129, 4.962, 19.692], [4.767, 8.876, 18.399], [5.055, 6.392, 21.361], [7.078, 9.913, 17.359], [5.056, 1.141, 21.357], [10.305, 1.098, 23.316], [1.558, 9.116, 21.556], [3.308, -0.27, 21.842], [1.555, 6.394, 21.366], [6.789, -0.335, 19.789], [8.498, -0.062, 18.869], [8.56, 7.644, 22.947], [0.583, 8.993, 16.145], [3.307, 8.792, 23.369], [1.555, 1.143, 21.359], [5.057, 2.392, 22.942], [10.31, 8.791, 23.372], [10.306, 6.349, 23.325], [4.985, 0.236, 18.995], [10.308, 4.982, 21.85], [1.43, 4.248, 19.026], [1.557, 2.394, 22.945], [6.81, -0.271, 21.841], [3.307, 4.982, 21.849], [8.774, 3.572, 19.386], [3.962, 9.19, 12.329], [4.323, 0.798, 17.162], [6.228, 6.277, 17.861], [5.203, 8.531, 14.02], [6.027, 8.161, 17.189], [5.113, 4.889, 19.132], [6.808, 3.54, 23.37], [7.007, 4.541, 19.727], [2.406, 2.61, 18.222], [3.785, 6.798, 13.626], [0.47, 9.768, 12.393], [10.308, 3.539, 23.373], [3.039, 6.107, 15.648], [3.306, 3.54, 23.372], [6.306, 6.749, 13.349], [1.571, 4.956, 14.811], [8.213, 10.049, 15.87], [6.29, 3.023, 16.456], [10.138, 5.338, 15.946], [2.976, 0.351, 15.895], [7.107, 8.684, 15.155], [1.833, 3.071, 13.878], [0.533, 5.69, 12.103], [2.039, 7.629, 16.233], [4.364, 0.736, 12.886], [8.07, 5.634, 15.322], [4.648, 10.012, 9.991], [6.314, 5.08, 16.11], [9.674, 9.933, 14.698], [2.764, 3.449, 11.016], [4.092, 4.913, 17.084], [10.595, 2.534, 19.226], [6.295, 10.212, 12.813], [7.913, 1.827, 18.39]]}, "run_times": ["melt and quench of 2 cells with the learned potential PET-MAD, 64 runs (164 atoms): 1,983 to 5,738 s each on 4 vCPUs (AMD EPYC, Intel Xeon).", "r²SCAN relaxation, 128 runs (164 atoms): 97 to 1,461 s each on 16 vCPUs (AMD EPYC, Intel Xeon).", "HSE06 single point, 4 runs (164 atoms): 412 to 609 s each on 16 vCPUs (AMD EPYC)."]}